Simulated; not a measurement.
{"series": "Crystals of M(C11H19O2)4 (C11H19O2 is CC(C)C(=O)C=C([O-])CC(C)(C)C)", "what_changes": "the metal M, or the crystal's form", "about": "These values are gathered from the members' own records, and the series may have further members that aren't given here. A pair of members is compared in the methods that have both. The methods disagree on it if two put it in opposite orders, each by more than any stated margin, and it's otherwise too close to tell if one is within that margin. Signs are counted likewise. A percentage is null where the mean size is within the margin. Agreement between methods doesn't show that they're right.", "quantities": [{"quantity": "the static energy of sublimation, in kJ/mol", "methods_and_checks": ["Plane-wave PAW DFT in VASP 6.6.1, at 520 eV, without spin–orbit coupling. rev-vdW-DF2 relaxed the crystal, with its cell and in its starting symmetry unless a mode at Γ proved clearly unstable, and the free molecule. r²SCAN-D4, r²SCAN+rVV10 and, in all but the dearest crystals, PBE0-D4 are single points on those structures. The compound is taken to stay this crystal and to evaporate whole: melting, other crystal forms, the loss of a ligand and decomposition weren't calculated, so a value doesn't show that it can be sublimed. In a check against measurements, rev-vdW-DF2 met our marks for enthalpies and temperatures, but missed our mark for changes between like compounds. They're mostly halides, carbonyls, cyclopentadienyls and β-diketonates, with no amide or alkoxide. Some vibrations, single points and gases' shapes were redone after its first scores. On 69 measured crystals the enthalpy's mean error was 13% in rev-vdW-DF2, 13% in r²SCAN-D4, 19% in r²SCAN+rVV10 and 11% in PBE0-D4, with biases of +8%, +3%, +17% and +3%. Part of that is the measurements', as two of one compound differ by 13% on average, in the 39 that have several. In rev-vdW-DF2 the change between 92 like pairs was off by 14 kJ/mol (81% of its mean size), with the right sign in 40 of the 53 changes of 10 kJ/mol or more. On 29, the kelvins at which a measured pressure is reached were off by 8%, 12%, 8% and 12%, in that order of methods, and the pressures by a mean 1.0, 1.6, 1.0 and 1.7 powers of ten. For the 16 metal-organics, hypothetical packings included, log10 of the calculated pressure over the measured one averaged +1.2, +1.9, +0.1 and +2.4, and 9 M(acac)3's entropies of sublimation were 12 to 20% too high, which r²SCAN+rVV10's high enthalpies offset. Hypothetical packings were off by 24% in 25 enthalpies and 15% in 6 temperatures, in rev-vdW-DF2. The worst temperature, ZrBr4's, was off by -44%."], "members": [{"member": "Zr(C11H19O2)4 in C2/c, hypothetical, packed as its analogue in COD 7204843", "note": "Free Zr(C11H19O2)4 has 2 modes under 15 cm⁻¹ in size. Unless it's only a group's turning, such a mode swings too far in the harmonic model, and each may overstate the pressure two to four times.", "rev-vdW-DF2": 203.3, "r²SCAN-D4": 170.0, "r²SCAN+rVV10": 206.4, "PBE0-D4": 161.2}, {"member": "Hf(C11H19O2)4 in C2/c, COD 7204843", "note": "Free Hf(C11H19O2)4 has 2 modes under 15 cm⁻¹ in size. Unless it's only a group's turning, such a mode swings too far in the harmonic model, and each may overstate the pressure two to four times.", "rev-vdW-DF2": 202.8, "r²SCAN-D4": 169.5, "r²SCAN+rVV10": 206.3, "PBE0-D4": 160.9}], "agreement": {"margin": 2.0, "all methods": {"on_each_member's_sign": {"agree": 2, "disagree": 0}, "on_each_pair's_order": {"agree": 0, "disagree": 0, "too_close_to_tell": 1}}, "r²SCAN-D4 against rev-vdW-DF2": {"on_each_member's_sign": {"agree": 2, "disagree": 0}, "on_each_pair's_order": {"agree": 0, "disagree": 0, "too_close_to_tell": 1}, "mean_difference": -33.3, "mean_absolute_difference_as_percent_of_the_mean_size": 16.4, "mean_absolute_difference_in_changes_between_members_as_percent_of_their_mean_size": null}, "r²SCAN+rVV10 against rev-vdW-DF2": {"on_each_member's_sign": {"agree": 2, "disagree": 0}, "on_each_pair's_order": {"agree": 0, "disagree": 0, "too_close_to_tell": 1}, "mean_difference": 3.3, "mean_absolute_difference_as_percent_of_the_mean_size": 1.6, "mean_absolute_difference_in_changes_between_members_as_percent_of_their_mean_size": null}, "PBE0-D4 against rev-vdW-DF2": {"on_each_member's_sign": {"agree": 2, "disagree": 0}, "on_each_pair's_order": {"agree": 0, "disagree": 0, "too_close_to_tell": 1}, "mean_difference": -42.0, "mean_absolute_difference_as_percent_of_the_mean_size": 20.7, "mean_absolute_difference_in_changes_between_members_as_percent_of_their_mean_size": null}}}, {"quantity": "the temperature at which the crystal's vapour pressure is 133 Pa, in K", "methods_and_checks": ["Plane-wave PAW DFT in VASP 6.6.1, at 520 eV, without spin–orbit coupling. rev-vdW-DF2 relaxed the crystal, with its cell and in its starting symmetry unless a mode at Γ proved clearly unstable, and the free molecule. r²SCAN-D4, r²SCAN+rVV10 and, in all but the dearest crystals, PBE0-D4 are single points on those structures. The compound is taken to stay this crystal and to evaporate whole: melting, other crystal forms, the loss of a ligand and decomposition weren't calculated, so a value doesn't show that it can be sublimed. Every method shares rev-vdW-DF2's harmonic vibrations. The crystal has no thermal expansion or disorder, which overstates the entropy of sublimation and the pressure. The gas is ideal, with one conformer and any mirror image. Above its melting point the real pressure is the liquid's, which is lower. In a check against measurements, rev-vdW-DF2 met our marks for enthalpies and temperatures, but missed our mark for changes between like compounds. They're mostly halides, carbonyls, cyclopentadienyls and β-diketonates, with no amide or alkoxide. Some vibrations, single points and gases' shapes were redone after its first scores. On 69 measured crystals the enthalpy's mean error was 13% in rev-vdW-DF2, 13% in r²SCAN-D4, 19% in r²SCAN+rVV10 and 11% in PBE0-D4, with biases of +8%, +3%, +17% and +3%. Part of that is the measurements', as two of one compound differ by 13% on average, in the 39 that have several. In rev-vdW-DF2 the change between 92 like pairs was off by 14 kJ/mol (81% of its mean size), with the right sign in 40 of the 53 changes of 10 kJ/mol or more. On 29, the kelvins at which a measured pressure is reached were off by 8%, 12%, 8% and 12%, in that order of methods, and the pressures by a mean 1.0, 1.6, 1.0 and 1.7 powers of ten. For the 16 metal-organics, hypothetical packings included, log10 of the calculated pressure over the measured one averaged +1.2, +1.9, +0.1 and +2.4, and 9 M(acac)3's entropies of sublimation were 12 to 20% too high, which r²SCAN+rVV10's high enthalpies offset. Hypothetical packings were off by 24% in 25 enthalpies and 15% in 6 temperatures, in rev-vdW-DF2. The worst temperature, ZrBr4's, was off by -44%."], "members": [{"member": "Zr(C11H19O2)4 in C2/c, hypothetical, packed as its analogue in COD 7204843", "note": "Free Zr(C11H19O2)4 has 2 modes under 15 cm⁻¹ in size. Unless it's only a group's turning, such a mode swings too far in the harmonic model, and each may overstate the pressure two to four times.", "rev-vdW-DF2": 528.0, "r²SCAN-D4": 439.0, "r²SCAN+rVV10": 536.0, "PBE0-D4": 416.0}, {"member": "Hf(C11H19O2)4 in C2/c, COD 7204843", "note": "Free Hf(C11H19O2)4 has 2 modes under 15 cm⁻¹ in size. Unless it's only a group's turning, such a mode swings too far in the harmonic model, and each may overstate the pressure two to four times.", "rev-vdW-DF2": 534.0, "r²SCAN-D4": 444.0, "r²SCAN+rVV10": 543.0, "PBE0-D4": 421.0}], "agreement": {"margin": 5.0, "all methods": {"on_each_member's_sign": {"agree": 2, "disagree": 0}, "on_each_pair's_order": {"agree": 0, "disagree": 0, "too_close_to_tell": 1}}, "r²SCAN-D4 against rev-vdW-DF2": {"on_each_member's_sign": {"agree": 2, "disagree": 0}, "on_each_pair's_order": {"agree": 0, "disagree": 0, "too_close_to_tell": 1}, "mean_difference": -89.5, "mean_absolute_difference_as_percent_of_the_mean_size": 16.9, "mean_absolute_difference_in_changes_between_members_as_percent_of_their_mean_size": 16.7}, "r²SCAN+rVV10 against rev-vdW-DF2": {"on_each_member's_sign": {"agree": 2, "disagree": 0}, "on_each_pair's_order": {"agree": 1, "disagree": 0}, "mean_difference": 8.5, "mean_absolute_difference_as_percent_of_the_mean_size": 1.6, "mean_absolute_difference_in_changes_between_members_as_percent_of_their_mean_size": 16.7}, "PBE0-D4 against rev-vdW-DF2": {"on_each_member's_sign": {"agree": 2, "disagree": 0}, "on_each_pair's_order": {"agree": 0, "disagree": 0, "too_close_to_tell": 1}, "mean_difference": -112.0, "mean_absolute_difference_as_percent_of_the_mean_size": 21.2, "mean_absolute_difference_in_changes_between_members_as_percent_of_their_mean_size": 16.7}}}]}